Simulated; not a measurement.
{"formula": "NiAu4Zn5", "space_group": "P4/mmm", "property": "orbital make-up of the electronic states", "method": {"name": "r²SCAN, with Löwdin's projections of the states", "program": "our DFT code", "known_error": "In our tests on 61 crystals, our DFT code and VASP agreed within 0.05 eV on a centre and 1 point on a share nine times in ten, but another choice of orbitals often changes a share by 10 to 60% of itself, and typically moves a centre by 0.1 eV, or by 0.3 for an early metal's d and 0.7 for a metal's p."}, "notes": ["Our DFT code projects the states on free atoms' orbitals, made orthogonal by Löwdin's method, and our own script averages over energy, so counts and shares are approximate.", "A shell's centre is the mean energy of the middle 80% of its filled states, over all its element's atoms, and its marks are the means around their 10% and 90% points. Its count includes its share of the bonds, so a formally empty shell has one too.", "In our tests against measurement (in arXiv:1505.05245 and arXiv:2007.11150), r²SCAN put the d states of Zn and Cd 1.6 to 3.2 eV too high.", "Energies are from the Fermi level, and states are counted down to −12 eV, or −17 for Zn 3d. A shell may have gaps between its marks, so its centre is a mean and needn't be a level. Weight in a distant band can pull a mark far out, and the centre too.", "Densities of states are of both spins, and are converged to about 5%, except beside narrow peaks and in dips. Those at the Fermi level are averaged over about 0.1 eV, so beside a steep edge they take in its tail.", "These states are calculated without spin–orbit coupling, which would split Au 5d."], "caution": "Some of these results are doubtful; see the notes after them.", "structure": {"cell": {"a": 3.06, "c": 15.815}, "sites": [["Ni", "1a", 0, 0, 0], ["Au", "2g", 0, 0, 0.1844], ["Au", "2g", 0, 0, 0.3957], ["Zn", "1d", 0.5, 0.5, 0.5], ["Zn", "2h", 0.5, 0.5, 0.0811], ["Zn", "2h", 0.5, 0.5, 0.2901]], "relaxed_in": "r²SCAN", "starting_structure": "a calculated one from the Alexandria database"}, "values": {"filled_shells": {"Ni 3d": {"electrons_per_atom": 9.1, "centre_eV": -1.61, "lower_mark_eV": -3.1, "upper_mark_eV": -0.8}, "Au 5d": {"electrons_per_atom": 9.8, "centre_eV": -5.16, "lower_mark_eV": -7.3, "upper_mark_eV": -3.7}, "Zn 3d": {"electrons_per_atom": 10.0, "centre_eV": -7.8, "lower_mark_eV": -8.3, "upper_mark_eV": -6.7}}, "states_at_the_fermi_level_per_eV_per_atom": 0.29, "mean_states_per_eV_per_atom_in_ranges_from_the_fermi_level": {"−1.5 to 0 eV": 0.55, "−0.3 to 0 eV": 0.32, "0 to 0.3 eV": 0.27, "0 to 1.5 eV": 0.23}, "shares_at_the_fermi_level_percent": {"Ni 3d": 22, "Au 5d": 8, "Zn 3d": 1, "the rest": 69}, "states_at_the_fermi_level_per_eV_per_atom_of_its_element": {"Ni 3d": 0.63, "Au 5d": 0.059, "Zn 3d": 0.006}}, "ground_state": {"method": "r²SCAN", "program": "our DFT code", "energy_above_hull_meV_per_atom": 21, "magnetic_order": "none"}, "notes_on_the_results": {"notes": ["Within 1.5 eV of the Fermi level the density of states, per eV and atom and averaged over about 0.1 eV, is highest (1.29) at −1.35 eV. It stays above half of that from −1.63 to −1.12 eV, which reaches beyond those 1.5 eV. Within 1.5 eV of the Fermi level it is lowest (0.21) at +1.20 eV.", "The rest of the states lies in shells that aren't named, such as most elements' outer s, or in no orbital, as between the atoms. At the Fermi level it is so large that the named shells are a poor description. Most metals' empty p shells aren't projected on, so their neighbours' counts and shares take in part of that weight."]}, "run_times": {"this_property": ["Our DFT code, r²SCAN single point with density of states (10 atoms, 432 k-points, 2,205-point k-mesh for the density of states): 27 s on 16 vCPUs (Intel Xeon)."]}}